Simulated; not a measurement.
{"formula": "Ba2SmInTe5", "space_group": "Cmc2_1", "property": "the gap in a hybrid whose exact exchange follows the crystal's screening at every distance", "method": {"name": "a range-separated dielectric-dependent hybrid, starting from the crystal as relaxed in r²SCAN+rVV10", "program": "dft", "run_in": "DD-RSH-CAM", "in_general": "DD-RSH-CAM (Chen et al., 2018, Phys. Rev. Materials 2, 073803) has full exact exchange at short range, and at long range a share 1/ε∞, by r²SCAN. Elements beyond Ni bring spin–orbit coupling, except beside some lanthanides. Zero-point motion is omitted. On 37 semiconductors without O or Cu, at measured cells, its mean error was 0.16 eV, and plain HSE06's 0.22. Many oxides' gaps are 0.5 to 1 eV too wide. The DFT code gives the permittivity, the screening and the levels. Our own scripts fit the range, and find the band edges, taking levels between the k-mesh's points from a like hybrid of shorter range.", "caveats": ["Our PAW files hold the 4f electrons of Sm in the core, as those of a trivalent ion, so its 4f moments and levels are left out unless a method treats that shell by name."]}, "notes": ["The 4f electrons of Sm are held in the core, so this is the gap between the other bands, and any 4f level inside it is missed. The hybrid's stated error wasn't measured on such crystals.", "The DFT code can't include spin–orbit coupling with that core, and with Te present the coupling may narrow the gap, by anything from next to nothing to some tenths of an eV or more."], "structure": {"cell": {"a": 4.571, "b": 20.313, "c": 14.19}, "sites": [["Ba", "4a", 0, 0.1186, 0], ["Ba", "4a", 0, 0.1292, 0.3657], ["Sm", "4a", 0, 0.2091, 0.6646], ["In", "4a", 0, 0.4437, 0.2482], ["Te", "4a", 0, 0.0474, 0.6315], ["Te", "4a", 0, 0.2923, 0.018], ["Te", "4a", 0, 0.3107, 0.3204], ["Te", "4a", 0, 0.358, 0.6808], ["Te", "4a", 0, 0.4959, 0.9205]], "relaxed_in": "r²SCAN+rVV10", "starting_structure": "a measured one from the Crystallography Open Database"}, "values": {"band_gap_by_DD-RSH-CAM_in_eV": 1.6, "excess_of_the_least_direct_gap_over_the_band_gap_by_DD-RSH-CAM_in_eV": 0, "electronic_permittivity_by_r²SCAN": 7.7, "inverse_range_of_the_screening_in_Å⁻¹": 1.16}, "notes_on_the_results": {"notes": ["The DFT code calculated the crystal as relaxed in r²SCAN+rVV10, with no atom moved, and made its orbitals self-consistent in the dielectric-dependent hybrid DD-RSH-CAM. Here its share of exact exchange falls from 100% at short range to 13.0% at long range, and the rest is PBE's. The share is half way down when two electrons are 0.41 Å apart.", "The share at long range is the inverse of the electronic permittivity, which by perturbation theory in r²SCAN is 7.70, the mean of the principal values 7.17, 7.81 and 8.13.", "The inverse range, μ = 1.16 Å⁻¹, is fitted to the screening, as calculated at 1496 wavevectors in the random-phase approximation on r²SCAN's bands.", "Band gap in DD-RSH-CAM, without spin–orbit coupling: 1.60 eV, direct, at Γ."]}, "run_times": {"this_calculation": ["r²SCAN DFPT permittivity and Born charges with their ground state (18 atoms, 40 k-points, 192-point k-mesh for the field's response in a reduced basis): 10 min on 16 vCPUs (AMD EPYC).", "RPA@r²SCAN dielectric matrix at one q-point with its ground state (18 atoms, 3 k-points, 2,749 empty bands, 100 eV screening cutoff): 6.4 min on 16 vCPUs (AMD EPYC).", "DD-RSH-CAM single point (18 atoms, 24 k-points): 3.1 min on 32 vCPUs (AMD EPYC).", "DD-RSH-CAM's screened stand-in single point with band energies (18 atoms, 24 k-points, bands at 2 k-points): 4.2 min on 32 vCPUs (AMD EPYC).", "Together these used 8.3 vCPU-hours."]}}